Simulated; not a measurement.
{"formula": "C9H10N4O3", "space_group": "P-1", "property": "band gap under pressure", "method": {"name": "r²SCAN+rVV10, from cells of slightly less and more volume with the shape and atoms relaxed, at 0 K", "program": "dft", "known_error": "In our tests of r²SCAN on nine mostly stiff crystals without moments, the gap's dE/d ln V was on average 1.0 eV from the measured one and its dE/dP 7 meV per GPa, though a soft crystal's error per GPa can be many times that."}, "notes": ["Its molecules, chains or layers are only weakly bound to one another, so the modulus, and any slope per GPa, is rough.", "The remaining notes are on the crystal's structure and ground state.", "In a crystal of molecules, the gap in r²SCAN+rVV10 was typically 35 to 45% narrower than by G₀W₀ in our tests."], "values": {"gap_slope_with_pressure_meV_per_GPa": -105, "gap_slope_with_log_volume_eV": 1.3, "least_direct_gap_slope_with_log_volume_eV": 1.41, "hydrostatic_bulk_modulus_GPa": 12.3}, "structure": {"cell": {"a": 4.146, "b": 11.325, "c": 11.778, "alpha": 116.55, "beta": 91.97, "gamma": 95.44}, "sites": [["C", "2i", 0.0038, 0.1602, 0.0636], ["C", "2i", 0.1027, 0.3183, 0.9772], ["C", "2i", 0.1953, 0.1928, 0.9788], ["C", "2i", 0.1957, 0.8005, 0.3951], ["C", "2i", 0.2497, 0.4655, 0.3563], ["C", "2i", 0.2796, 0.6721, 0.3499], ["C", "2i", 0.3154, 0.8706, 0.3313], ["C", "2i", 0.401, 0.0697, 0.3115], ["C", "2i", 0.4423, 0.3037, 0.8007], ["H", "2i", 0.0481, 0.8439, 0.4739], ["H", "2i", 0.1303, 0.4096, 0.2604], ["H", "2i", 0.1731, 0.1089, 0.8837], ["H", "2i", 0.1515, 0.4266, 0.419], ["H", "2i", 0.1886, 0.4544, 0.9129], ["H", "2i", 0.3215, 0.0255, 0.2106], ["H", "2i", 0.3266, 0.1686, 0.3604], ["H", "2i", 0.3359, 0.9256, 0.6772], ["H", "2i", 0.453, 0.2102, 1.0124], ["H", "2i", 0.5114, 0.4621, 0.3539], ["O", "2i", 0.0926, 0.6179, 0.9503], ["O", "2i", 0.1773, 0.601, 0.4095], ["O", "2i", 0.2467, -0.0049, 0.371], ["N", "2i", 0.1526, 0.866, 0.8698], ["N", "2i", 0.2446, 0.3623, 0.899], ["N", "2i", 0.4588, 0.6181, 0.2516], ["N", "2i", 0.4947, 0.8197, 0.2323]], "relaxed_in": "r²SCAN+rVV10", "starting_structure": "a measured one from the Crystallography Open Database"}, "ground_state": {"method": "r²SCAN+rVV10", "program": "dft", "energy_above_hull_meV_per_atom": 249, "band_gap_eV": 3.64, "magnetic_order": "none"}, "notes_on_the_results": {"notes": ["With 2% less and more volume (steps of 0.02 in ln V), and the shape and atoms relaxed, the pressure changes by +0.27 and −0.22 GPa, which is a bulk modulus of 12.3 GPa. Each 1% of volume changes a by 0.35%, b by 0.26% and c by 0.34%, and the angles too.", "The r²SCAN+rVV10 gap changes by −26 meV when squeezed and by +25 meV when stretched, so dE/d ln V is 1.30 eV and dE/dP is −105.3 meV per GPa.", "The least direct gap changes by −29 meV when squeezed and by +28 meV when stretched, so its dE/d ln V is 1.41 eV and its dE/dP is −114.5 meV per GPa."]}, "run_times": {"this_property": ["r²SCAN+rVV10 relaxation in a fixed cell, 11 runs (52 atoms, 84 k-points): from 38 s (4 steps) to 2.2 min (9 steps) on 16 vCPUs, summing to 13 min.", "r²SCAN+rVV10 single point with band energies, 3 runs (52 atoms, 20 k-points): from 10 s (bands at 48 k-points) to 15 s (bands at 47 k-points) on 16 vCPUs (Intel Xeon), summing to 39 s.", "Together these used 3.7 vCPU-hours."]}}